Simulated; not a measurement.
{"formula": "TaFeNiAl", "space_group": "F-43m", "property": "band gap", "method": {"name": "HSE06, without phonons or spin–orbit coupling", "program": "dft", "known_error": "In our tests HSE06 and r²SCAN disagreed on which magnets are half-metals, as on Co₂MnSi and Co₂FeSi, and we have no test of one spin's gap against measurement."}, "notes": ["HSE06 exaggerates a metal's splitting of the spins, and can make a half-metal of one that really has no such gap, or no moments.", "The remaining notes are on the crystal's structure and ground state.", "r²SCAN puts the magnetic metals Cr, Fe and Co too low in energy beside many of their compounds, so one that has been made can seem unstable, most of all where that element is among its competing phases.", "r²SCAN can give a metal moments that are too large, or that the real one lacks, and can choose the wrong order."], "values": {"band_gap_eV": 0.0, "gap_of_one_spin_eV": 1.25}, "structure": {"cell": {"a": 5.949}, "sites": [["Ta", "4a", 0, 0, 0], ["Fe", "4c", 0.25, 0.25, 0.25], ["Ni", "4d", 0.75, 0.75, 0.75], ["Al", "4b", 0.5, 0.5, 0.5]], "relaxed_in": "r²SCAN", "starting_structure": "a calculated one from the Open Quantum Materials Database"}, "ground_state": {"method": "r²SCAN", "program": "dft", "energy_above_hull_meV_per_atom": 28, "band_gap_eV": 0.0, "band_gap_with_spin_orbit_eV": 0.0, "magnetic_order": "ferromagnetic"}, "notes_on_the_results": {"notes": ["It is a half-metal in HSE06: the minority spin has a gap of 1.25 eV, with the Fermi level about 0.4 eV above the gap's lower edge.", "In r²SCAN it isn't a half-metal."]}, "run_times": {"this_property": ["HSE06 single point with band energies (4 atoms, 7×7×7 k-mesh, bands at 6 k-points, spin-polarised): 24 s on 16 vCPUs (Intel Xeon).", "HSE06 single point (4 atoms, 7×7×7 k-mesh, spin-polarised): 15 s on 16 vCPUs (Intel Xeon).", "Together these used 10 vCPU-minutes."]}}